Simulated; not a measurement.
{"formula": "LaAgO", "space_group": "P4/nmm", "property": "relaxed structure and formation energy", "method": {"name": "r²SCAN", "program": "dft", "known_error": "On oxides and halides in our tests, it missed measured formation enthalpies by 0.07 eV per atom and volumes by 1% on average. Its competing phases and elements may have used any of our builds. Put on one zero, their energies agreed within 0.13 meV per atom in nine of ten, but about one magnetic run in fifty ended in another state."}, "notes": ["A learned potential took the relaxation's first steps, and DFT finished it. No distortion of lower symmetry was looked for, except any that an order of spins or orbitals brings, so the crystal may be unstable against one.", "The hull is built from a list of measured and predicted phases of these elements, in the same method. Most of those were relaxed by a learned potential and then loosely by DFT, which in a few left the potential's cell as it was.", "In our tests the cohesive energies of 22 transition metals missed by 0.4 eV per atom on average, and a compound carries its elements' errors in proportion.", "The states at the Fermi level are averaged over about 0.1 eV.", "The formation energy is relative to fcc Ag, double hcp La and O₂ molecules.", "Our list of phases has no other structure of this formula, so none was compared.", "r²SCAN puts Cu's and Ag's filled d levels too high, so such a compound's gap is typically 0.8 to 1.5 eV too narrow, and can close."], "values": {"formation_energy_eV_per_atom": -2.121, "energy_above_hull_meV_per_atom": 43, "cohesive_energy_eV_per_atom": 5.34, "band_gap_eV": 0.0, "states_at_fermi_level_per_eV_per_atom": 0.15, "unenhanced_sommerfeld_coefficient_mJ_per_K2_per_mol_of_atoms": 0.35, "density_g_per_cm3": 6.8, "volume_Å3_per_atom": 21.38, "magnetic_order": "none", "dimensions_of_bonding": 3, "is_polar": false, "nearest_neighbours_Å": {"La–O": 2.37, "Ag–Ag": 3.04}, "neighbours": {"Ag": "4 Ag at 3.04 Å and 5 La (1 at 3.21 and 4 at 3.60 Å)", "La": "4 O at 2.37 Å, 5 Ag (1 at 3.21 and 4 at 3.60 Å) and 8 La (4 at 3.77 and 4 at 4.04 Å)", "O": "4 La at 2.37 Å [OLa₄ tetrahedron, angles 106 to 117°]"}, "lowest_mixture_of_other_formulas": [{"formula": "La2O3", "space_group": "P-3m1", "share_of_atoms": 0.556, "formation_energy_eV_per_atom": -3.683, "structure_is_from": "the Materials Project"}, {"formula": "La14Ag51", "space_group": "P-6", "share_of_atoms": 0.314, "formation_energy_eV_per_atom": -0.253, "structure_is_from": "the Materials Project"}, {"formula": "LaAg2", "space_group": "Imma", "share_of_atoms": 0.13, "formation_energy_eV_per_atom": -0.3, "structure_is_from": "the Materials Project"}], "energy_above_that_mixture_meV_per_atom": 43}, "structure": {"origin_choice": 2, "cell": {"a": 4.04, "c": 7.859}, "sites": [["Ag", "2c", 0.25, 0.25, 0.4346], ["La", "2c", 0.25, 0.25, 0.8433], ["O", "2a", 0.75, 0.25, 0]], "relaxed_in": "r²SCAN", "before_relaxation": {"source": "a calculated one from the Alexandria database", "space_group": "P4/nmm", "origin_choice": 2, "cell": {"a": 4.075, "c": 7.847}, "sites": [["Ag", "2c", 0.25, 0.25, 0.4323], ["La", "2c", 0.25, 0.25, 0.8446], ["O", "2a", 0.75, 0.25, 0]]}}, "notes_on_the_results": {"notes": ["Through its 4 O, La shares edges with 4 La, and corners with 4 La (La–O–La 117°). That count leaves out Ag.", "The relaxed crystal is itself among the listed phases, one from Alexandria.", "No lower state came from starting with parallel spins.", "It has no gap, as the valence and conduction bands overlap, by at least 0.25 eV."]}, "run_times": {"relaxation_and_ground_state": ["The learned potential PET-MAD, first guess at the structure, which DFT may not use (6 atoms): 17 s on 4 vCPUs (AMD EPYC).", "r²SCAN single point, 5 runs (6 atoms): from 7 s (294 k-points, light settings) to 25 s (294 k-points, spin-polarised, light settings) on 4 vCPUs (Intel Xeon), summing to 74 s.", "r²SCAN relaxation (6 atoms, 294 k-points, 6 steps): 37 s on 4 vCPUs (Intel Xeon).", "r²SCAN single point with band energies, 3 runs (6 atoms, 384 k-points): from 16 s (bands at 160 k-points) to 20 s (bands at 24 k-points) on 4 vCPUs (Intel Xeon), summing to 53 s.", "r²SCAN single point with band energies (6 atoms, 384 k-points, bands at 514 k-points): 7 s on 16 vCPUs (AMD EPYC).", "Together these used 14 vCPU-minutes."]}}